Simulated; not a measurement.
{"material": "Imm2 Cu₂GeTe₃(101) on Fm-3m Al(111)", "family": "joints between two conductors", "design": {"substrate": "Al", "film": "Cu2GeTe3", "fit": 1}, "method": "One abrupt interface between two stoichiometric slabs in vacuum, at 0 K, with the film strained to the substrate. Indices are on the axes of each space group's standard setting. Each crystal was relaxed beforehand in r²SCAN+rVV10 in VASP. The learned potential PET-MAD ranked its faces and endings, and with D3 chose the arrangement, and but for magnetic metals and some other magnets set the film's thinning and inner displacements and each slab's far face, which DFT holds as they are. r²SCAN+rVV10 in our DFT code (PAW, 480 eV, dipole correction) relaxed up to 6 Å on each side of the interface, and the same atoms of each slab alone, for up to three pairs of endings. The values are those of the pair with the highest work of separation less the cost of its two cuts, which is the potential's less what the bare slabs gain in DFT.", "check_against_measurements": {"summary": "The works were compared with published values for 30 pairs. The 6 pairs of solid elements, whose values rest on estimated surface energies, were 0.27 J/m² off (root mean square), but the 24 of a metal on a carbide, nitride or boride, mostly measured as liquid drops and then raised by 28% (the median by which the solid metals' calculated surface energies exceed their liquids' measured surface tensions), were 1.3 J/m² too high on average, and their differences hardly beat predicting none (1.15 against 1.26 J/m²). The work functions of 41 faces, nearly all of elements, were 0.31 eV off, and 0.11 eV too low on average. Works between other compounds, and the distance, are unchecked. About a fifth of the library was added after this comparison: most of its magnets, ordered alloys and semimetals, every crystal of over 24 atoms, and those with Pr, Nd or a noble gas.", "properties": {"work of separation": {"bar": "missed, with an error in a change of 1.18 J/m², against a bar of 0.45 and 1.44 for predicting no change", "least_change_taken_as_resolved": "1.45 J/m²"}, "contact potential": {"bar": "missed, with an error in a change of 0.41 eV, against a bar of 0.30 and 0.82 for predicting no change", "least_change_taken_as_resolved": "0.45 eV"}}}, "warnings": ["Nothing tests how far the two crystals would react in time, or whether this interface could be grown. Other faces, endings or oxygen contents can give very different values."], "substrate": {"formula": "Al", "space_group": "Fm-3m", "lattice_lengths_A": [3.978, 3.978, 3.978], "face": "(111)", "cells_in_the_ending": 1, "outer_planes_before_relaxing": "Al, Al at 2.3 Å", "bare_work_function_eV": 4.13}, "film": {"formula": "Cu2GeTe3", "space_group": "Imm2", "lattice_lengths_A": [4.28, 12.592, 5.886], "face": "(101)", "cells_in_the_ending": 1, "outer_planes_before_relaxing": "Cu₂Ge, Te₃ at 0.9 Å", "on_the_relaxed_bare_face": "each element's outermost atom lies at a depth of 0.0 Å for Ge, 1.1 Å for Cu and 1.2 Å for Te", "note": "The lattice lengths are the unstrained crystal's, and the bare levels the strained film's.", "bare_work_function_eV": 4.69}, "fit": "1 cell of Cu₂GeTe₃(101) on 7 of Al(111), with [1-1-1] along [2-31], in 48.0 Å² and 66 atoms; the film is strained by +2.4% and +2.2% in the plane and −1.5% along its normal", "values": {"work_of_separation_J_per_m2": 1.22, "shortest_distance_across_A": 2.5, "contact_potential_eV": 0.56}, "standard_errors": {}, "definitions": {"work_of_separation_J_per_m2": "The energy to part the interface into two relaxed slabs, with the film still strained.", "shortest_distance_across_A": "The shortest distance between an atom of the substrate and one of the film.", "contact_potential_eV": "The film's work function less the substrate's, on the bare faces that join."}, "search": ["the learned potential PET-MAD, with D3's dispersion, relaxed 32 placings, and has a work of separation of 1.38 J/m² for this one", "Cu₂GeTe₃ ends, before relaxing and in one cell of its face, in Cu₂Ge, Te₃ at 0.9 Å"], "other_endings": [], "bonding": "shortest distance across 2.50 Å (Ge–Al, the film's atom first); contacts within 1.17 times their covalent radii and 0.7 Å of both atoms' shortest: Ge–Al 2.1 per nm² at 2.50 Å, Cu–Al 12.5 per nm² at 2.55–2.59 Å", "structure": {"cell_A": [[-1.406, 7.308, 0.0], [-5.625, -4.872, 0.0], [0.0, 0.0, 38.4]], "symbols": "Al Al Al Al Al Al Al Al Al Al Al Al Al Al Al Al Al Al Al Al Al Al Al Al Al Al Al Al Al Al Al Al Al Al Al Al Al Al Al Al Al Al Te Te Te Ge Cu Cu Te Te Te Ge Cu Cu Te Te Te Ge Cu Cu Te Te Te Ge Cu Cu", "substrate_atoms": 42, "positions_from_the_learned_potential_A": [[-2.81, -1.63, 6.75], [-4.22, -0.82, 9.07], [-4.22, -2.44, 11.36], [-2.81, -1.62, 13.66], [-4.22, -0.8, 15.98], [-4.24, -2.46, 18.25], [-4.22, 0.8, 6.75], [-5.62, 1.62, 9.07], [-5.63, -0.0, 11.36], [-4.22, 0.81, 13.66], [-5.65, 1.62, 15.91], [-5.61, 0.02, 18.24], [-1.41, 0.8, 6.75], [-2.81, 1.62, 9.07], [-2.81, -0.0, 11.36], [-1.41, 0.81, 13.66], [-2.8, 1.61, 15.92], [-2.8, 0.03, 18.34], [-2.81, 3.24, 6.75], [-4.22, 4.06, 9.07], [-4.22, 2.44, 11.36], [-2.81, 3.25, 13.66], [-4.22, 4.08, 15.91], [-4.24, 2.44, 18.13], [-5.63, 3.24, 6.75], [-5.62, -3.25, 9.07], [-1.41, 7.31, 11.36], [-5.63, 3.25, 13.66], [-5.63, -3.24, 15.97], [-1.42, 7.28, 18.27], [-5.63, -1.63, 6.75], [-1.4, 4.06, 9.07], [-1.41, 2.44, 11.36], [-5.63, -1.62, 13.66], [-1.41, 4.06, 15.97], [-1.44, 2.46, 18.26], [-1.41, 5.67, 6.75], [-1.4, -0.82, 9.07], [-2.81, 4.87, 11.36], [-1.41, 5.68, 13.66], [-1.42, -0.81, 15.98], [-2.86, 4.88, 18.28], [-3.64, -0.07, 31.65], [-2.21, 4.07, 31.65], [-5.07, -4.08, 31.62], [-4.09, 2.4, 30.88], [-5.52, -1.65, 30.83], [-1.3, -0.83, 30.83], [-1.33, -0.92, 28.26], [-5.5, -1.59, 28.25], [-4.2, 2.43, 28.15], [-1.72, 1.57, 27.46], [-3.24, -2.44, 27.39], [-6.07, 0.79, 27.4], [-5.99, 0.72, 24.84], [-3.15, -2.42, 24.84], [-1.88, 1.63, 24.76], [-5.03, -4.11, 24.07], [-2.27, 4.08, 24.03], [-3.69, -0.05, 24.02], [-3.68, -0.12, 21.44], [-2.21, 4.11, 21.45], [-5.2, -4.04, 21.36], [-4.1, 2.4, 20.6], [-5.61, -1.6, 20.22], [-1.38, -0.86, 20.29]], "relaxed_positions_A": [[-2.81, -1.63, 6.75], [-4.22, -0.82, 9.07], [-4.22, -2.44, 11.36], [-2.81, -1.62, 13.66], [-4.22, -0.82, 16.0], [-4.23, -2.44, 18.33], [-4.22, 0.8, 6.75], [-5.62, 1.62, 9.07], [-5.63, 0.0, 11.36], [-4.22, 0.81, 13.66], [-5.63, 1.63, 15.95], [-5.59, 0.02, 18.3], [-1.41, 0.8, 6.75], [-2.81, 1.62, 9.07], [-2.81, 0.0, 11.36], [-1.41, 0.81, 13.66], [-2.8, 1.62, 15.96], [-2.78, 0.03, 18.33], [-2.81, 3.24, 6.75], [-4.22, 4.06, 9.07], [-4.22, 2.44, 11.36], [-2.81, 3.25, 13.66], [-4.22, 4.07, 15.95], [-4.22, 2.45, 18.21], [-5.63, 3.24, 6.75], [-5.62, -3.25, 9.07], [-1.41, 7.31, 11.36], [-5.63, 3.25, 13.66], [-5.63, -3.24, 16.01], [-1.41, 7.29, 18.32], [-5.63, -1.63, 6.75], [-1.4, 4.06, 9.07], [-1.41, 2.44, 11.36], [-5.63, -1.62, 13.66], [-1.4, 4.06, 16.0], [-1.4, 2.48, 18.33], [-1.41, 5.67, 6.75], [-1.4, -0.82, 9.07], [-2.81, 4.87, 11.36], [-1.41, 5.68, 13.66], [-1.41, -0.81, 15.99], [-2.84, 4.9, 18.31], [-3.64, -0.06, 31.75], [-2.21, 4.07, 31.75], [-5.06, -4.07, 31.72], [-4.08, 2.41, 30.98], [-5.52, -1.64, 30.93], [-1.3, -0.83, 30.93], [-1.33, -0.91, 28.36], [-5.49, -1.58, 28.35], [-4.19, 2.44, 28.25], [-1.71, 1.58, 27.56], [-3.23, -2.43, 27.49], [-6.06, 0.79, 27.5], [-5.99, 0.71, 24.96], [-3.14, -2.41, 24.95], [-1.86, 1.63, 24.85], [-5.01, -4.1, 24.15], [-2.26, 4.09, 24.11], [-3.68, -0.05, 24.11], [-3.69, -0.12, 21.53], [-2.19, 4.15, 21.53], [-5.22, -4.01, 21.42], [-4.1, 2.42, 20.71], [-5.6, -1.56, 20.31], [-1.42, -0.84, 20.32]], "largest_force_eV_per_A": 0.021}, "run_times": ["structure search with the learned potential PET-MAD and D3 (66 atoms): 93 s on 16 vCPUs (Intel Xeon).", "r²SCAN+rVV10 relaxation of a slab in our DFT code, 3 runs (24 to 66 atoms): 19 to 187 s each on 16 vCPUs (AMD EPYC, Intel Xeon).", "r²SCAN+rVV10 single point of a slab in our DFT code, 3 runs (24 to 66 atoms): 16 to 101 s each on 16 vCPUs (AMD EPYC, Intel Xeon)."]}